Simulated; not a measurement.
{"film": "amorphous In–Ga–Zn oxide (In:Ga:Zn = 2:1:3)", "defect": "an oxygen vacancy", "method": "Plane-wave PAW DFT in VASP 6.6.1, with the potentials In_d, Ga_d_GW, Zn, O and H, at 450 eV, in a periodic amorphous cell of about 72 metal atoms, made self-consistent at the one k-point (¼, ¼, ¼). Each run begins with a rough one in PBEsol, which in a charged cell gives a BRMIX warning, as it starts from neutral atoms. Every run is a single point at a structure that r²SCAN relaxed in our DFT code, in a cell that a learned potential had quenched. A defect's structure is a minimum from a search about one site. It needn't be the lowest there, nor its charge the stable one. The cell has one defect for about 100 O, and a uniform background cancels any charge. Its O are matched to the perfect film's by the least movement, which also names any vacant site, and a distance from the defect is from the nearest of that site and its H. r²SCAN and LAK are meta-GGAs, and HSE06 is a screened hybrid. A shift is a core electron's binding energy, as XPS sees it, less its element's mean in the perfect cell. An initial-state shift has no hole, and is that of the depth of r²SCAN's 1s level, for the metals too. A shift with the hole comes from the cost in total energy of taking an electron from one atom's O 1s, In 3d, Ga 2p or Zn 2p shell and out of the cell, while the valence electrons relax, without spin, and the atoms and the other core electrons are held. That cost less the 1s level's depth is set against its mean over eight O, or two atoms of that metal, drawn at random from the perfect cell, and the difference is added to the initial-state shift. A defect's cell is aligned with the perfect one on the levels of the half of the atoms that lie furthest from the defect. The atoms described are any hydroxyl's O, the nearest metal to any H on metal and, where electrons are trapped, the nearby metal or pair of metals whose spheres gain most s electrons in r²SCAN. Beside an H, those must also match the metals that hold the electrons in our DFT code. If that leaves no O or no metal, the most changed one is added, which is that within 4 Å whose 1s level the defect moves most, up or down. In, Ga and Zn count as bonded to O within 2.65, 2.35 and 2.5 Å, and to H within 2.45, 2.2 and 2.25, and H to O within 1.3.", "film's_making": "The film is modelled by 7 cubic, periodic and stoichiometric cells of 162 atoms, with no surface and no hydrogen of their own. A learned potential cooled each from a melt, at 10 K/ps from 1,900 to 700 K, at no pressure. 3 more of this film's cells were dropped for beginning to crystallise. r²SCAN relaxed the cells to zero pressure, though a cube keeps a shear stress of about 1 GPa, and aged them: it put a vacancy (neutral, and +2) or a proton at each O, or a hydride beside each metal atom, relaxed, undid that and relaxed again, and kept any form that was over 0.04 eV lower with no O–O or metal–metal bond. A wider search can still find lower ones. A sputtered or ALD film isn't made so, and its structure may differ.", "known_errors": "An initial-state shift can have the wrong sign beside a defect: in our first 450 or so defects, r²SCAN's hole added 0.4 to 1.0 eV at a hydroxyl, and took 0.3 to 1.0 eV from a metal with trapped electrons, 0.2 ± 0.1 from a hydride's metal and 0.1 ± 0.2 from an O beside a vacancy. Beside a charged defect that was alone, with no free carriers, the shifts would be roughly 0.2 eV higher for each positive charge and lower for each negative one, which can be 100% of them, and that isn't added. The few drawn atoms leave the zero of the shifts with a hole unsure by about 0.04 eV, or 8% of a shift of 0.5 eV. In five defects' cells, a cutoff of 600 eV or four k-points moved r²SCAN's shifts by at most 0.01 eV, or 2% of their mean size. Between gases, such shifts were within about 5% of those of PySCF with all electrons, though each metal had only two or three gases. No larger cell was tried, and no second code has repeated a film.", "lab_check": "Against hydroxyls' measured O 1s shifts in eight crystalline hydroxides and oxyhydroxides, r²SCAN's were 14% (0.16 eV) off on average, mostly too small, which passes our bar of 25%. LAK's and HSE06's were 12% off. In amorphous InGaZnO₄, ZnGa₂O₄ and ZnAl₂O₄, seven separations of O 1s from a metal's line, less the same in that metal's own oxide, were 92% (0.23 eV) off in r²SCAN, which misses that bar, though the sources themselves scatter by 0.1 to 0.3 eV. The shifts of metal–metal bonds in GaSe and InSe had the right sign and were 33% too small, but are too few for a test. No shift at a vacancy or a hydride was checked.", "series": "XPS shifts: oxygen vacancies in amorphous In–Ga–Zn oxide (In:Ga:Zn = 2:1:3)", "cell": {"name": "cell 7, site 72", "atoms_with_no_defect": "In24 Ga12 Zn36 O90", "side_Å": 12.76, "film's_density_g/cm³": 6.06}, "charge": "+2", "metals_about_the_vacant_site_in_the_perfect_film": "Ga2Zn2", "atoms_within_4_Å_of_the_defect_or_described_below,_by_their_numbers_in_this_cell,_xyz_in_Å": "the vacant site: 0.00 0.00 0.00; Ga 31: -1.78 -0.01 1.06; Zn 52: 1.77 -0.99 0.74; O 150: 0.70 -2.03 -0.52; O 130: -0.51 1.18 1.81; O 152: -1.77 -1.43 -0.25; Zn 37: 0.76 2.20 0.68; Ga 35: -0.62 -1.51 -1.81; O 94: 2.14 0.91 1.26; O 72: 0.65 2.43 -1.20; O 153: -2.77 1.25 0.18; O 127: -1.39 -0.12 -2.73; Zn 58: -0.79 -3.11 0.38; O 89: -2.02 -1.15 2.51; O 78: 1.55 -1.56 2.65; Zn 50: 2.28 1.86 -1.97; O 142: 3.41 -1.29 -0.26; Zn 45: -0.29 -2.05 3.04; In 10: -2.86 1.27 -1.97; Zn 46: 2.48 -2.68 -1.34", "about_this_form": ["A wider search in r²SCAN has since found a lower form at this site and charge."], "atoms": [{"line": "O 1s of atom 150", "is": "the most changed O within 4 Å", "neighbours_(and_how_many_O_each_metal_has)": "Ga at 1.91 Å (4 O), Zn at 1.96 Å (4 O), Zn at 2.04 Å (4 O), Zn at 2.07 Å (4 O)", "from_the_defect_Å": 2.21, "in_the_perfect_film": "Zn at 1.95 Å (4 O), Zn at 1.96 Å (4 O), Ga at 1.98 Å (5 O), Zn at 2.09 Å (5 O)", "moved_from_there_Å": 0.45, "initial-state_shift_in_r²SCAN_eV": 0.45, "of_which_the_change_from_the_perfect_film_eV": 0.76, "shift_with_the_hole_eV": {"r²SCAN": 0.41, "LAK": 0.42, "HSE06": 0.42}}, {"line": "Zn 2p of atom 52", "is": "the most changed metal within 4 Å", "neighbours": "O at 1.93, 1.96, 2.00 and 2.01 Å; nearest metal Zn at 2.77 Å", "from_the_defect_Å": 2.16, "in_the_perfect_film": "O at 2.00, 2.00, 2.05, 2.09 and 2.14 Å; nearest metal Zn at 2.81 Å", "moved_from_there_Å": 0.2, "initial-state_shift_in_r²SCAN_eV": 0.14, "of_which_the_change_from_the_perfect_film_eV": 0.72, "shift_with_the_hole_eV": {"r²SCAN": 0.15, "LAK": 0.15, "HSE06": 0.17}}], "other_atoms_within_4_Å": {"columns": "the atom (and its neighbours), its distance from the defect in Å, its initial-state shift in r²SCAN, and the change in that from the perfect film, in eV", "rows": ["Ga 31 (4 O) 2.07 0.44 0.57", "O 130 (Ga2Zn, was GaZn2) 2.22 0.26 0.49", "O 152 (Ga2Zn2) 2.29 0.60 0.55", "Zn 37 (4 O) 2.42 -0.04 0.62", "Ga 35 (4 O, was 5 O) 2.44 0.59 0.41", "O 94 (In2Zn2) 2.65 0.31 0.43", "O 72 (InZn2) 2.78 -0.42 0.26", "O 153 (InGaZn) 3.04 -0.26 0.06", "O 127 (InGaZn) 3.07 0.35 0.37", "Zn 58 (4 O) 3.23 0.40 0.31", "O 89 (In2GaZn, was InGaZn) 3.43 0.20 0.14", "O 78 (InZn3) 3.44 0.39 0.22", "Zn 50 (4 O) 3.54 -0.37 0.00", "O 142 (Zn4) 3.65 -0.35 -0.10", "Zn 45 (4 O) 3.68 -0.07 0.04", "In 10 (6 O) 3.70 0.27 0.04", "Zn 46 (4 O) 3.89 -0.17 0.19"]}, "initial-state_shifts_in_r²SCAN_of_the_cell's_89_O": {"mean_change_from_the_perfect_film_of_the_10_within_4_Å_eV": 0.32, "greatest_eV": {"here": 0.92, "at_the_same_sites_in_the_perfect_film": 0.89}, "number_over_+0.8_eV": {"here": 1, "at_the_same_sites_in_the_perfect_film": 1}}, "rough_addition_to_the_shifts_beside_the_defect_if_it_were_alone,_with_no_background_or_free_carriers,_as_a_point_charge_in_the_film's_calculated_static_permittivity_eV": 0.36, "mean_seconds_for_one_hole_on_16_vCPUs,_with_the_last_two_starting_from_r²SCAN's_orbitals": {"the start in PBEsol": 233, "r²SCAN": 350, "LAK": 420, "HSE06": 2484}, "run_times": ["r²SCAN ground state, with core levels and field gradients, in VASP, 2 runs (161 to 162 atoms): 465 to 515 s each on 16 vCPUs (Intel Xeon).", "single points with a core hole in r²SCAN, then LAK, then HSE06, in VASP, 2 runs (161 atoms): 3,190 to 3,788 s each on 16 vCPUs (AMD EPYC, Intel Xeon).", "LAK ground state, with core levels and field gradients, in VASP (161 atoms): 457 s on 16 vCPUs (AMD EPYC).", "HSE06 ground state, with core levels and field gradients, in VASP (161 atoms): 2,550 s on 16 vCPUs (AMD EPYC)."]}